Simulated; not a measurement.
{"material": "amorphous SiO₂/largely crystalline HfO₂ with an oxide layer of 50% P and 50% Y", "family": "dipole layers between amorphous silica and largely crystalline hafnia", "design": {"dopant": "P", "codopant": "Y", "share": 50}, "added_cations_1e14_per_cm2": {"P": 3.63, "Y": 3.63}, "method": "Learned potentials made this structure. NEP89 quenched the two films, and PET-MAD relaxed them, and then, with every mass set to 25 u, melted the middle of the stack at 5000 K, held it at 3200 K for 4.5 ps, cooled it to 1400 K in 9 ps and then to 100 K, and relaxed it. r²SCAN at 500 eV (PAW, Γ point, dipole correction) then relaxed it for up to 12 steps, towards 0.12 eV/Å. Atoms tagged 0 stayed where the potentials put them, and those tagged 2 moved as one body. A threshold shift is the vacuum step of a blank, which is the same stack with a layer of HfO₂, less this stack's. In trials with P alone, no chain of bonds joined the silica to the hafnia in 3 of 16 cells. The shift of such a cell is that of two separate faces with the oxide between them, and not of a bonded gate stack.", "check_against_measurements": "This method missed its check: for six elements, differences between mean shifts were 0.32 V off, where 0.25 was allowed and predicting no change gives 0.44. That supports a large change's direction, and not its size. The other quantities are unchecked. No measured shift was compared for P. Measured with Y alone, in other stacks: −0.14 V for 0.1 nm of its oxide, and −0.22 V for 0.7 nm (Zheng et al., IEEE Transactions on Electron Devices, 2022).", "limits": "There is no silicon channel, gate metal or fixed charge, and the layer was put at the interface by hand. The potentials have no explicit long-range electrostatics. PET-MAD's energies favour large dipoles more than r²SCAN's do, so it probably exaggerates differences between layers. The slab's free faces can set its gap.", "note": "This is one small glass. Its step scatters by about 0.8 V from glass to glass, so only the mean of many is a prediction. A state's shares are as the DFT code divides it among the atoms, and another division would give other shares.", "caution": "Some of these results are doubtful; see the notes after them.", "zero_of_the_shifts": "The blank only adds HfO₂ to HfO₂, which should shift nothing, yet its vacuum step lies 0.26 ± 0.05 V from that of the stack with no layer, for an unknown cause. So the zero of these shifts is unsure by about that much, and those from the blank were mostly more negative than the measured ones.", "threshold_shift_of_all_cells_V": {"mean": -0.352, "standard_error": 0.103, "cells": 126, "mean_from_the_stack_with_no_layer": -0.091}, "r2SCAN": {"vacuum_step_hafnia_less_silica_eV": -0.3, "slab_gap_eV": 4.375, "highest_filled_state_shares": {"O": 0.95, "Si": 0.0, "Hf": 0.04, "Y": 0.01, "P": 0.0}, "lowest_empty_state_shares": {"O": 0.5, "Si": 0.07, "Hf": 0.38, "Y": 0.02, "P": 0.02}, "threshold_shift_V": -0.497, "largest_force_left_eV_per_angstrom": 0.114, "dopants": {"P": {"effective_coordination_number": 3.95, "oxygen_bond_angstrom": 1.542, "share_of_its_oxygens_on_Si": 0.0, "share_of_its_oxygens_on_Hf": 0.44}, "Y": {"effective_coordination_number": 5.12, "oxygen_bond_angstrom": 2.252, "share_of_its_oxygens_on_Si": 0.0, "share_of_its_oxygens_on_Hf": 0.55}}, "Si_O_Si_bridges": 48, "oxygens_on_one_Si": 0, "O_O_bonds": 0}, "structure_from_the_learned_potentials": {"cell_angstrom": [10.5, 10.5, 30.0], "elements": "O Si O O Si O O O Si O O O Si Si O O Si O O Si Si Si O O O O O O O Si Si O O Si O Si Si O Si O O O O O O O Si O O Si O Si O Si O Si O O O Si O O O Si O O Si Si O O O O O O Hf O O Hf O Hf O Hf O O Hf O O O O O O Hf O O Hf Hf O O Hf O Hf O O O O O O Hf Hf Hf O Hf O Hf Hf O Hf O O O O Hf O O O Hf Hf O O Hf O O O Hf O O Hf O O O Hf O O O O O O O O O O Y P P O Y Y Y O O P O O O O P O O", "tags": "111010011110011110000000011011011100110100001000111110100110100100001011222122221211212122112121111122112111112221121122112212211222121112221221111111111111111111111111", "positions_angstrom": [[0.399, 8.401, 12.483], [9.708, 9.45, 12.111], [5.978, 6.19, 9.204], [5.727, 4.44, 7.424], [4.104, 8.155, 11.813], [9.86, 3.636, 6.024], [4.069, 10.345, 7.763], [7.544, 7.838, 10.528], [0.721, 1.54, 11.949], [6.853, 3.892, 9.81], [5.626, 7.967, 12.439], [3.89, 1.062, 5.42], [5.192, 7.603, 6.208], [6.173, 1.139, 10.94], [0.952, 4.641, 10.029], [3.25, 5.7, 9.182], [1.65, 5.946, 9.321], [2.062, 2.992, 5.773], [9.553, 6.292, 6.182], [6.739, 4.906, 8.581], [4.602, 10.347, 6.217], [10.162, 10.208, 6.65], [0.714, 2.523, 7.96], [4.682, 3.587, 5.336], [3.867, 2.398, 7.679], [3.079, 6.999, 17.36], [2.238, 1.257, 12.412], [0.279, 1.008, 5.853], [8.933, 2.326, 9.291], [8.5, 8.642, 9.472], [3.622, 2.554, 6.059], [1.398, 7.206, 10.337], [4.915, 1.445, 11.941], [6.965, 8.674, 11.798], [6.201, 0.14, 6.385], [4.479, 6.776, 9.052], [1.288, 7.165, 11.955], [0.62, 1.396, 10.348], [4.22, 1.172, 8.705], [3.245, 0.984, 9.984], [7.399, 4.626, 5.448], [4.439, 8.884, 5.51], [8.222, 4.952, 7.895], [5.248, 6.187, 5.413], [5.7, 1.345, 9.395], [1.017, 6.368, 7.889], [5.783, 4.693, 5.831], [9.318, 7.638, 8.518], [0.568, 5.752, 12.325], [0.16, 4.442, 11.456], [3.628, 9.672, 11.937], [3.49, 0.729, 11.576], [10.201, 0.432, 12.568], [8.778, 4.847, 6.348], [6.523, 10.101, 11.2], [7.301, 9.563, 6.888], [8.658, 9.953, 6.109], [0.484, 3.101, 12.305], [2.868, 7.274, 12.522], [10.303, 7.266, 7.273], [7.433, 2.05, 11.415], [10.142, 0.188, 8.204], [4.367, 7.405, 7.578], [8.134, 3.153, 10.427], [7.586, 9.566, 8.49], [0.325, 8.695, 6.62], [10.347, 1.604, 8.971], [0.586, 2.57, 6.345], [9.067, 4.265, 11.144], [6.732, 8.081, 6.485], [9.472, 9.474, 10.493], [4.251, 7.84, 10.239], [8.741, 9.497, 22.65], [5.242, 6.774, 22.849], [1.742, 8.248, 24.235], [7.257, 6.784, 17.318], [3.484, 1.852, 24.658], [10.488, 0.412, 23.128], [5.235, 4.244, 22.652], [10.488, 5.66, 23.135], [0.748, 6.418, 14.99], [5.244, 8.247, 24.239], [6.066, 3.383, 18.631], [3.758, 8.487, 19.991], [6.99, 0.41, 23.136], [5.226, 5.927, 19.212], [6.987, 1.85, 24.664], [4.549, 0.521, 16.176], [10.492, 9.543, 24.602], [1.74, 6.773, 22.847], [6.681, 8.482, 20.115], [7.127, 6.719, 19.331], [1.738, 1.524, 22.843], [1.492, 2.752, 18.692], [8.736, 2.996, 24.24], [10.499, 6.451, 19.151], [3.445, 0.271, 21.082], [8.431, 1.176, 14.864], [8.815, 3.968, 20.584], [5.267, 0.64, 19.012], [1.736, 2.996, 24.236], [6.995, 9.543, 24.612], [8.678, 5.296, 18.968], [4.465, 2.82, 14.297], [3.491, 7.104, 24.658], [8.651, 0.291, 19.094], [3.436, 5.384, 21.002], [5.31, 4.2, 20.417], [7.392, 8.266, 16.034], [3.271, 6.679, 19.224], [10.488, 1.849, 24.66], [3.489, 5.661, 23.134], [8.74, 6.774, 22.848], [1.904, 9.58, 20.432], [1.816, 3.89, 20.425], [8.738, 1.527, 22.846], [0.011, 1.447, 19.063], [3.672, 3.012, 20.097], [3.494, 9.546, 24.61], [10.493, 7.101, 24.663], [0.015, 2.744, 20.735], [8.582, 9.492, 20.548], [5.247, 9.494, 22.654], [5.24, 1.523, 22.85], [7.077, 5.48, 20.998], [8.742, 8.247, 24.236], [6.989, 5.659, 23.137], [10.434, 5.362, 20.965], [1.7, 5.308, 19.011], [3.489, 0.41, 23.133], [6.979, 4.292, 24.613], [1.746, 9.495, 22.649], [9.975, 1.283, 16.948], [5.236, 2.998, 24.238], [6.982, 0.294, 21.035], [9.041, 7.748, 19.759], [5.16, 9.811, 20.499], [8.73, 4.246, 22.655], [6.993, 7.1, 24.664], [1.736, 4.245, 22.653], [7.036, 1.651, 19.265], [10.481, 4.292, 24.609], [3.484, 4.295, 24.61], [7.025, 2.914, 20.872], [9.387, 4.921, 15.942], [3.714, 8.887, 15.051], [3.809, 3.432, 16.661], [8.788, 2.805, 18.847], [10.253, 6.917, 17.195], [6.139, 9.691, 14.814], [8.474, 9.798, 16.576], [3.453, 1.859, 18.177], [8.664, 0.837, 16.332], [9.953, 6.328, 15.786], [8.86, 7.231, 15.113], [7.772, 4.106, 17.212], [6.174, 1.569, 14.875], [2.853, 6.869, 15.346], [0.002, 10.427, 20.876], [1.365, 7.764, 19.804], [4.595, 3.861, 15.416], [7.401, 1.561, 16.992], [1.716, 0.213, 18.83], [4.253, 5.277, 14.973], [6.159, 3.751, 15.712], [4.858, 9.568, 15.772], [5.478, 8.697, 16.88], [8.264, 8.973, 12.767]]}, "structure_after_r2SCAN": {"cell_angstrom": [10.5, 10.5, 30.0], "elements": "O Si O O Si O O O Si O O O Si Si O O Si O O Si Si Si O O O O O O O Si Si O O Si O Si Si O Si O O O O O O O Si O O Si O Si O Si O Si O O O Si O O O Si O O Si Si O O O O O O Hf O O Hf O Hf O Hf O O Hf O O O O O O Hf O O Hf Hf O O Hf O Hf O O O O O O Hf Hf Hf O Hf O Hf Hf O Hf O O O O Hf O O O Hf Hf O O Hf O O O Hf O O Hf O O O Hf O O O O O O O O O O Y P P O Y Y Y O O P O O O O P O O", "tags": "111010011110011110000000011011011100110100001000111110100110100100001011222122221211212122112121111122112111112221121122112212211222121112221221111111111111111111111111", "positions_angstrom": [[0.414, 8.449, 12.446], [9.712, 9.475, 12.094], [5.982, 6.193, 9.192], [5.727, 4.44, 7.424], [4.115, 8.2, 11.784], [9.86, 3.636, 6.024], [4.069, 10.345, 7.763], [7.534, 7.86, 10.529], [0.711, 1.565, 11.954], [6.858, 3.897, 9.807], [5.621, 8.037, 12.439], [3.89, 1.062, 5.42], [5.192, 7.603, 6.208], [6.152, 1.177, 10.95], [0.943, 4.664, 10.042], [3.248, 5.707, 9.183], [1.648, 5.964, 9.339], [2.062, 2.992, 5.773], [9.553, 6.292, 6.182], [6.739, 4.906, 8.581], [4.602, 10.347, 6.217], [10.162, 10.208, 6.65], [0.714, 2.523, 7.96], [4.682, 3.587, 5.336], [3.867, 2.398, 7.679], [3.427, 7.802, 17.359], [2.229, 1.285, 12.41], [0.279, 1.008, 5.853], [8.935, 2.332, 9.296], [8.501, 8.648, 9.475], [3.622, 2.554, 6.059], [1.41, 7.212, 10.362], [4.882, 1.508, 11.916], [6.961, 8.721, 11.789], [6.201, 0.14, 6.385], [4.479, 6.776, 9.052], [1.309, 7.19, 11.993], [0.614, 1.407, 10.351], [4.22, 1.172, 8.705], [3.221, 1.018, 9.962], [7.399, 4.626, 5.448], [4.439, 8.884, 5.51], [8.222, 4.952, 7.895], [5.248, 6.187, 5.413], [5.695, 1.362, 9.391], [1.017, 6.368, 7.889], [5.783, 4.693, 5.831], [9.318, 7.638, 8.518], [0.569, 5.78, 12.353], [0.157, 4.476, 11.474], [3.615, 9.709, 11.872], [3.474, 0.769, 11.555], [10.178, 0.464, 12.563], [8.778, 4.847, 6.348], [6.517, 10.139, 11.176], [7.301, 9.563, 6.888], [8.658, 9.953, 6.109], [0.478, 3.125, 12.303], [2.896, 7.337, 12.517], [10.303, 7.266, 7.273], [7.421, 2.081, 11.426], [10.142, 0.188, 8.204], [4.367, 7.405, 7.578], [8.139, 3.167, 10.434], [7.586, 9.566, 8.49], [0.325, 8.695, 6.62], [10.347, 1.604, 8.971], [0.586, 2.57, 6.345], [9.064, 4.288, 11.147], [6.732, 8.081, 6.485], [9.472, 9.493, 10.476], [4.276, 7.857, 10.22], [9.07, 10.397, 22.658], [5.571, 7.674, 22.857], [2.072, 9.148, 24.243], [7.639, 7.511, 17.293], [3.813, 2.753, 24.667], [10.818, 1.312, 23.137], [5.564, 5.145, 22.661], [10.818, 6.561, 23.144], [1.102, 7.021, 14.908], [5.573, 9.148, 24.248], [6.395, 4.263, 18.643], [4.084, 9.374, 19.982], [7.319, 1.31, 23.144], [5.562, 6.813, 19.228], [7.317, 2.75, 24.672], [4.919, 1.123, 16.057], [10.821, 10.444, 24.61], [2.069, 7.674, 22.855], [7.016, 9.358, 20.101], [7.467, 7.586, 19.328], [2.067, 2.424, 22.851], [1.814, 3.615, 18.74], [9.065, 3.897, 24.248], [10.834, 7.316, 19.153], [3.776, 1.156, 21.081], [8.799, 1.832, 14.924], [9.143, 4.844, 20.603], [5.598, 1.502, 19.016], [2.065, 3.896, 24.244], [7.324, 10.444, 24.62], [9.024, 6.155, 18.992], [4.925, 3.491, 14.204], [3.82, 8.004, 24.667], [8.975, 1.156, 19.131], [3.764, 6.276, 21.009], [5.64, 5.09, 20.427], [7.79, 8.994, 16.005], [3.599, 7.557, 19.239], [10.817, 2.749, 24.668], [3.819, 6.561, 23.142], [9.07, 7.674, 22.856], [2.235, 10.444, 20.452], [2.139, 4.778, 20.454], [9.068, 2.427, 22.855], [0.335, 2.308, 19.11], [4.003, 3.902, 20.122], [3.823, 10.446, 24.618], [10.822, 8.002, 24.671], [0.329, 3.625, 20.77], [8.902, 10.352, 20.561], [5.576, 10.395, 22.662], [5.569, 2.423, 22.858], [7.414, 6.38, 21.0], [9.072, 9.148, 24.245], [7.318, 6.56, 23.145], [10.77, 6.252, 20.969], [2.037, 6.171, 19.028], [3.818, 1.31, 23.141], [7.308, 5.192, 24.622], [2.075, 10.395, 22.657], [10.318, 2.031, 17.005], [5.565, 3.898, 24.246], [7.306, 1.174, 21.042], [9.372, 8.642, 19.691], [5.488, 10.681, 20.514], [9.059, 5.147, 22.664], [7.322, 8.0, 24.672], [2.065, 5.145, 22.661], [7.363, 2.515, 19.285], [10.81, 5.192, 24.618], [3.814, 5.195, 24.619], [7.347, 3.797, 20.886], [9.681, 5.662, 15.898], [4.113, 9.472, 14.938], [4.148, 4.014, 16.558], [9.112, 3.666, 18.858], [10.697, 7.607, 17.143], [6.536, 10.291, 14.744], [8.806, 10.526, 16.676], [3.747, 2.673, 18.255], [9.012, 1.564, 16.409], [10.331, 7.028, 15.75], [9.296, 8.012, 15.105], [8.072, 4.979, 17.229], [6.553, 2.223, 14.943], [3.184, 7.509, 15.368], [0.332, 11.309, 20.883], [1.7, 8.638, 19.785], [4.96, 4.507, 15.356], [7.744, 2.309, 17.024], [2.045, 1.074, 18.852], [4.56, 5.913, 14.944], [6.501, 4.456, 15.726], [5.23, 10.172, 15.677], [5.84, 9.338, 16.815], [8.265, 9.013, 12.746]]}, "notes_on_the_results": {"known_limit": "The melt's height was fixed by an assumed volume for each oxide, mostly near its crystal's, so the added thickness largely repeats that input, and says little about which volumes suit a glass. Also, the blank's own HfO₂ opens about two Si–O–Si bridges a cell, and leaves about four more oxygens on one Si, so a gain in bridges against the blank needn't mean that a layer makes any. "}, "run_times": ["melt and quench of 2 cells with the learned potential PET-MAD, 64 runs (168 atoms): 2,067 to 4,628 s each on 4 vCPUs (AMD EPYC, Intel Xeon).", "r²SCAN relaxation, 128 runs (168 atoms): 126 to 1,154 s each on 16 vCPUs (AMD EPYC, Intel Xeon).", "HSE06 single point, 4 runs (168 atoms): 426 to 1,003 s each on 16 vCPUs (AMD EPYC, Intel Xeon)."]}